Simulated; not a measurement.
{"title": "Y dissolved in Nb₄N₃", "series": ["Guests in Nb₄N₃, on the Nb site", "Y in conducting nitrides, on a metal's site"], "method": "Plane-wave PAW DFT in our DFT code, in a neutral periodic cell of the ideal crystal, of fixed size, at 0 K, with no zero-point energy or spin–orbit coupling. The learned potential PET-OMat-S 1.0 proposed starting structures, and gives none of the values. r²SCAN relaxed them with quicker settings: a 2×2×2 k-mesh, a smearing of 0.2 eV, coarser grids, larger cores for a host's late metals, and plane waves that fade out around 390 eV. r²SCAN's energies are single points at those structures, on a 6×6×6 mesh (interpolated from a coarser one) with that cutoff at 510 eV and a search for lower electronic and magnetic states, and are extrapolated from a smearing of 0.1 eV to none. PBEsol, RPBE and optB86b-vdW gave single points on the coarse mesh, with spin only where r²SCAN has moments and with those structures stretched to each one's own lattice, and take r²SCAN's correction for the mesh.", "definitions": "A solution energy is that of putting one guest atom in the crystal, and is positive where that costs energy. The guest comes from hexagonal close-packed Y. A removed host atom goes to a reservoir at either of two limits. Each is where the host meets that pure element (body-centred cubic Nb; N₂ gas) or, if that comes first, where the other element's vacancies cost nothing. Each method has its own limits, which are named as in r²SCAN. These are outer bounds, which ignore antisites, the host's other compounds and any that the guest would form. A relaxation volume is by how much the defect would swell the crystal at a fixed shape (which the bulk modulus also assumes), from the cell's pressure. The strain energy is roughly what that swelling would take off the solution energy, and hasn't been taken off. A route's highest saddle includes the making of any vacancy, and so is its activation energy in equilibrium, along its easiest direction. Routes and sites that aren't listed aren't compared, and may be lower.", "known_errors": "These solution energies haven't been checked against measurements. In compounds, activation energies were on average 51% off the measured ones, and 9 of 10 were too high. That misses our mark for the values. In tests, a final mesh 1.6 times as dense moved 9 solution energies by 0.03 eV on average (0.9% of their size, and 0.06 eV at most). Cells of twice the size moved 15 solution energies by 0.05 eV on average (1.4% of their size, and 0.19 eV at most). VASP in our DFT code's place moved 9 solution energies by 0.01 eV on average (0.3% of their size, and 0.03 eV at most).", "host": {"name": "Nb₄N₃", "structure": "Nb₄N₃ type, which is rock salt with ordered vacancies on a quarter of the nitrogen sites", "space_group": "I4/mmm (139)", "r²SCAN lattice constants, Å": [4.396, 4.396, 8.615], "r²SCAN bulk modulus, GPa": 299, "supercell": "112 sites, at least 12.31 Å from their images", "formation energy, eV per atom": {"r²SCAN": -1.13, "PBEsol": -1.17, "RPBE": -0.84, "optB86b-vdW": -1.16}, "r²SCAN mean Bader charges, e": {"Nb": 1.36, "N": -1.82}, "r²SCAN chemical potentials, in eV from the pure elements'": {"Nb-rich (where N vacancies cost nothing)": {"Nb": -0.1, "N": -2.51}, "N-rich (where Nb vacancies cost nothing)": {"Nb": -1.73, "N": -0.34}}}, "sites": {"on the Nb site": {"solution energy, eV": {"against pure Nb": {"r²SCAN": -0.5, "PBEsol": -0.31, "RPBE": -0.37, "optB86b-vdW": -0.46}, "Nb-rich (where N vacancies cost nothing)": {"r²SCAN": -0.6, "PBEsol": -0.33, "RPBE": -0.45, "optB86b-vdW": -0.48}, "N-rich (where Nb vacancies cost nothing)": {"r²SCAN": -2.23, "PBEsol": -2.36, "RPBE": -1.82, "optB86b-vdW": -2.49}}, "agreement": "r²SCAN, PBEsol, RPBE and optB86b-vdW put its value against pure Nb from -0.50 to -0.31 eV, a spread of 38% of r²SCAN's value.", "in r²SCAN": {"guest's nearest atoms' distances, Å": {"N": [2.28, 2.28, 2.28, 2.28, 2.3]}, "guest's Bader charge, e": 1.72, "guest's Bader volume, Å³": 11.7, "guest's moment, μB": 0.0, "relaxation volume, Å³": 6.4, "those distances in the perfect crystal, Å": {"N": [2.2, 2.2, 2.2, 2.2, 2.23]}, "guest's distance from the site, Å": 0.02, "largest move of a host atom, Å": 0.1, "strain energy of the fixed cell, eV": 0.03, "atoms around the guest (x y z from it, Å)": "N -2.28 0.00 0.09; N 2.28 0.00 0.09; N 0.00 -2.28 0.09; N 0.00 2.28 0.09; N 0.00 0.00 2.30; Nb 0.00 2.28 -2.10; Nb 2.29 0.00 -2.10; Nb 0.00 -2.29 -2.10; Nb -2.28 0.00 -2.10; Nb -2.22 2.21 0.17; Nb 2.22 -2.22 0.17; Nb 2.22 2.22 0.17; Nb -2.22 -2.22 0.17; Nb 0.00 2.22 2.26; Nb -2.22 0.00 2.26; Nb 2.22 0.00 2.26; Nb 0.00 -2.22 2.26", "each Wyckoff site's energy over the lowest, with the quicker settings, eV": [["4c", 1.05], ["4e", 0.0]]}}}, "compared": {"Nb-rich (where N vacancies cost nothing)": {"each route's highest saddle over the guest on its lowest site, eV": {"by Nb vacancies": {"r²SCAN": 5.46, "PBEsol": 6.06, "RPBE": 4.89, "optB86b-vdW": 5.86}}}, "N-rich (where Nb vacancies cost nothing)": {"each route's highest saddle over the guest on its lowest site, or in a pair with a vacancy where that lies lower, eV": {"by Nb vacancies": {"r²SCAN": 3.91, "PBEsol": 4.02, "RPBE": 3.59, "optB86b-vdW": 3.87}}, "such a pair's depth under the lowest site, with its vacancy paid for and with no clusters, eV": {"on Nb sites": {"r²SCAN": 0.08, "PBEsol": -0.09, "RPBE": 0.07, "optB86b-vdW": 0.03}}}}, "run_times": ["r²SCAN relaxation of the perfect supercell, in our DFT code (112 atoms): 61 s on 16 vCPUs (AMD EPYC).", "r²SCAN single points at the full cutoff, on the fine mesh with a search for lower electronic states, and on the coarse mesh, in our DFT code (112 atoms): 877 s on 16 vCPUs (AMD EPYC).", "single points in PBEsol, RPBE, optB86b-vdW, in our DFT code (112 atoms): 143 s on 8 vCPUs (AMD EPYC).", "relaxations of a reference crystal or molecule in each functional, in our DFT code, 8 runs (1 to 7 atoms): 7 to 106 s each on 8 vCPUs (AMD EPYC).", "a search for single sites' forms with the learned potential PET-OMat-S 1.0, which only proposes structures (112 atoms): 95 s on 4 vCPUs (AMD EPYC).", "r²SCAN relaxations of one site, in our DFT code (112 atoms): 207 s on 8 vCPUs (AMD EPYC 9755).", "r²SCAN single points at the full cutoff, on the fine mesh with a search for lower electronic states, and on the coarse mesh, in our DFT code (112 atoms): 50 s on one H100.", "single points in PBEsol, RPBE, optB86b-vdW, in our DFT code (112 atoms): 15 s on one H100."]}